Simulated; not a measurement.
{"formula": "NaEuGeO4", "space_group": "Pnma", "property": "Bader charges", "method": {"name": "r²SCAN, with Bader's analysis of the density", "program": "our DFT code", "known_error": "In our tests on over 100 crystals, our DFT code's and VASP's mean charges of an element differed by 0.01 e in the median, and by about 0.3 e at most, in perchlorates, where our DFT code's match a calculation with all the electrons."}, "notes": ["A Bader charge is not an oxidation state: in a salt it's usually smaller, and in an alloy it also counts how the atoms share the space.", "Our own script averages the atoms' charges, and gives any maximum of the density on a bond between two like atoms of a non-metal or metalloid to those atoms.", "The remaining notes are on the crystal's structure and ground state.", "r²SCAN puts Eu's filled 4f levels too high, which narrows the gap of a compound of divalent Eu or closes it, and its volume can be 5% too small. It also binds trivalent Eu too weakly, by about 0.6 eV for each Eu atom beyond its usual error, in our test against measurement.", "Beside the open 4f shell of trivalent Ce, Eu or Yb, the gap in r²SCAN usually opens at the 4f levels, and was 4 to 8 times too narrow in our tests on five oxides.", "r²SCAN can choose the wrong magnetic order, or give one to a crystal that really has none."], "caution": "The crystal's structure or ground state is in some doubt; see the notes after the results.", "values": {"mean_charges_e": {"Na": 0.88, "Eu": 2.15, "Ge": 2.4, "O": -1.36}, "mean_basin_volumes_Å3": {"Na": 8.3, "Eu": 16.0, "Ge": 8.1, "O": 17.0}}, "structure": {"cell": {"a": 11.533, "b": 6.612, "c": 5.262}, "sites": [["Na", "4a", 0, 0, 0], ["Eu", "4c", 0.2222, 0.25, 0.4916], ["Ge", "4c", 0.4064, 0.25, 0.9383], ["O", "4c", 0.0475, 0.25, 0.6837], ["O", "4c", 0.3953, 0.25, 0.2671], ["O", "8d", 0.1677, 0.5454, 0.2889]], "relaxed_in": "r²SCAN", "starting_structure": "a calculated one from the Materials Project"}, "ground_state": {"method": "r²SCAN", "program": "our DFT code", "energy_above_hull_meV_per_atom": 0, "magnetic_order": "ferromagnetic"}, "notes_on_the_results": {"notes": ["The remaining notes are on the crystal's structure and ground state.", "Its Eu has a moment of about 6 μB, which marks it as trivalent, or nearly so. The real trivalent ion has no moment in its ground state, since its orbital moment, which is left out here, cancels its spin. r²SCAN also puts its one empty majority-spin 4f level at or just above the Fermi level, which closes any real gap or makes it far too narrow."]}, "run_times": {"this_property": ["Our DFT code, r²SCAN single point with Bader charges (28 atoms, 128 k-points, spin-polarised): 98 s on 16 vCPUs (AMD EPYC)."]}}